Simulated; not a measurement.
{"formula": "Sc6RhIn3", "space_group": "P2_1/m", "property": "magnetic ground state among collinear orders", "method": {"name": "r²SCAN", "program": "dft", "known_error": "On metals with no moment on V to Ni or in an f shell in our tests, it told rightly whether a magnet has a net moment or is an antiferromagnet in 4 of 7, gave moments to 7 of 18 that have no magnetic order, and made weak magnets' moments several times too large. Its competing phases and elements may have used any of our builds. Put on one zero, their energies agreed within 0.13 meV per atom in nine of ten, but about one magnetic run in fifty ended in another state."}, "notes": ["The moments are spins alone, and a site's is that within a sphere whose radius is about 0.4 of its atom's shortest bond.", "A label such as Sc1 counts that element's sites, in the structure's order.", "r²SCAN can give a metal moments that are too large, or that the real one lacks, and can choose the wrong order."], "caution": "Some of these results are doubtful; see the notes after them.", "values": {"magnetic_order": "antiferromagnetic", "kind_of_order_is_decided_in_this_method": false, "net_moment_μB_per_formula_unit": 0.0, "site_moments_μB": {"Sc1": [0.31, -0.31], "Sc3": [0.55, -0.55], "Sc4": [0.19, -0.19], "Sc5": [0.06, -0.06], "Sc6": [0.18, -0.18], "In2": [0.05, -0.05]}, "list_of_orders": [{"order": "the ground state's order (spins opposed in none of the Sc1–Sc1 pairs at 3.27 Å, none of the Sc3–Sc3 pairs at 4.40 Å and all of the Sc3–Sc4 pairs at 7.41 Å)", "energy_meV_per_magnetic_atom": -4.1}, {"order": "parallel spins", "energy_meV_per_magnetic_atom": 0}, {"order": "spins opposed in all of the Sc1–Sc1 pairs at 3.27 Å, none of the Sc3–Sc3 pairs at 4.40 Å and all of the Sc3–Sc4 pairs at 7.41 Å", "energy_meV_per_magnetic_atom": 5.6}]}, "structure": {"cell": {"a": 8.654, "b": 4.928, "c": 10.563, "beta": 106.46}, "sites": [["Sc", "2e", 0.0503, 0.25, 0.4176], ["Sc", "2e", 0.2803, 0.25, 0.0045], ["Sc", "2e", 0.3683, 0.25, 0.3311], ["Sc", "2e", 0.4115, 0.25, 0.6401], ["Sc", "2e", 0.6482, 0.25, 0.1791], ["Sc", "2e", 0.8095, 0.25, 0.8253], ["Rh", "2e", 0.5421, 0.25, 0.9053], ["In", "2e", 0.1089, 0.25, 0.7167], ["In", "2e", 0.719, 0.25, 0.5193], ["In", "2e", 0.9822, 0.25, 0.1163]], "relaxed_in": "r²SCAN", "starting_structure": "a calculated one from the Alexandria database"}, "ground_state": {"method": "r²SCAN", "program": "dft", "energy_above_hull_meV_per_atom": 72}, "notes_on_the_results": {"notes": ["By their coarse meshes of k-points, the list's energies can be several meV off.", "The magnetic order is undecided, since the lowest states are too close to rank with confidence. One of them has a net moment of 1.9 μB per formula unit, and the values are for another. Spins are parallel out to 7.87 Å, and opposed in all of the Sc1–Sc3 pairs at 8.09 Å and in none of the Sc3–Sc3 pairs at 8.24 Å. That leaves out the Sc atoms with smaller moments.", "This is the lowest state found from 41 collinear starts. The list's distances and energies, per magnetic atom, are from rougher runs with fewer k-points, on the structure relaxed from parallel spins. With the full k-points, and relaxed only where that promised a gain, this state lies 4.0 meV per magnetic atom below parallel spins. Relaxing this order promised next to no gain, so its structure is the one to which the parallel start relaxed. The list leaves out further states, from +8.4 up. The atoms that count as magnetic here are 1/3 of the Sc."]}}